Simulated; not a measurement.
{"formula": "NbSiO4", "space_group": "I4_1/amd", "property": "shifts of the vibrations at Γ with pressure", "method": {"name": "harmonic modes at Γ, from force constants by displacements in r²SCAN, in cells with 2% less and more volume, with the shape and atoms relaxed, in the same magnetic order", "program": "The DFT code, with our own scripts for the modes and their slopes", "known_error": "We haven't tested a magnet's slopes against measurement, but in 14 insulators without moments, half of 62 measured slopes, all under 10 cm⁻¹ per GPa, were met within 0.4."}, "notes": ["A Grüneisen parameter is −d ln ν/d ln V, and a slope is that times the frequency over the bulk modulus, both at zero pressure and 0 K.", "In our tests, two codes' Grüneisen parameters differed by up to 0.15 for lines above 170 cm⁻¹, and mostly by up to 0.4 for those from 90 to 150, and none under 90 was compared. For a line near 90 cm⁻¹ that pressure softens fast, they were −5.9 and −4.4.", "Polar modes are taken at their transverse frequencies.", "The remaining notes are on the crystal's structure and ground state.", "r²SCAN can choose the wrong magnetic order, or give one to a crystal that really has none."], "caution": "The crystal's structure or ground state is in some doubt; see the notes after the results.", "structure": {"origin_choice": 2, "cell": {"a": 6.612, "c": 5.861}, "sites": [["Nb", "4a", 0, 0.75, 0.125], ["Si", "4b", 0, 0.25, 0.375], ["O", "16h", 0, 0.0702, 0.1876]], "relaxed_in": "r²SCAN", "starting_structure": "a calculated one from the Alexandria database"}, "values": {"highest_mode_slope_cm-1_per_GPa": 5.5, "highest_mode_gruneisen_parameter": 1.09, "least_gruneisen_parameter_of_modes_from_50_cm-1": -5.2, "modes": [{"frequency_cm-1": 134, "symmetry": "B1u", "allowed_in": "neither Raman nor infrared", "gruneisen_parameter": -5.2, "slope_cm-1_per_GPa": -3.3, "kinetic_energy_and_motion": "O 100%; turns SiO₄ groups"}, {"frequency_cm-1": 206, "symmetry": "B2g", "allowed_in": "Raman", "gruneisen_parameter": -2.24, "slope_cm-1_per_GPa": -2.2, "kinetic_energy_and_motion": "O 100%; bends SiO₄ groups"}, {"frequency_cm-1": 211, "symmetry": "Eg", "allowed_in": "Raman", "gruneisen_parameter": -0.19, "slope_cm-1_per_GPa": -0.2, "kinetic_energy_and_motion": "O 54%, Si 24%, Nb 22%; shifts SiO₄ groups"}, {"frequency_cm-1": 230, "symmetry": "A2g", "allowed_in": "neither Raman nor infrared", "gruneisen_parameter": -0.75, "slope_cm-1_per_GPa": -0.8, "kinetic_energy_and_motion": "O 100%; turns SiO₄ groups"}, {"frequency_cm-1": 232, "symmetry": "B1g", "allowed_in": "Raman", "gruneisen_parameter": 1.19, "slope_cm-1_per_GPa": 1.3, "kinetic_energy_and_motion": "Nb 93%"}, {"frequency_cm-1": 238, "symmetry": "Eg", "allowed_in": "Raman", "gruneisen_parameter": -0.07, "slope_cm-1_per_GPa": -0.1, "kinetic_energy_and_motion": "O 62%, Nb 33%; turns SiO₄ groups"}, {"frequency_cm-1": 309, "symmetry": "Eu", "allowed_in": "infrared", "gruneisen_parameter": 2.32, "slope_cm-1_per_GPa": 3.4, "kinetic_energy_and_motion": "Nb 49%, O 36%"}, {"frequency_cm-1": 327, "symmetry": "Eg", "allowed_in": "Raman", "gruneisen_parameter": 3.47, "slope_cm-1_per_GPa": 5.4, "kinetic_energy_and_motion": "O 45%, Nb 42%; stretches Nb–O"}, {"frequency_cm-1": 361, "symmetry": "A2u", "allowed_in": "infrared", "gruneisen_parameter": 0.76, "slope_cm-1_per_GPa": 1.3, "kinetic_energy_and_motion": "O 54%, Nb 44%; stretches Nb–O"}, {"frequency_cm-1": 367, "symmetry": "Eu", "allowed_in": "infrared", "gruneisen_parameter": 1.19, "slope_cm-1_per_GPa": 2.1, "kinetic_energy_and_motion": "O 90%; turns SiO₄ groups"}, {"frequency_cm-1": 368, "symmetry": "A1u", "allowed_in": "neither Raman nor infrared", "gruneisen_parameter": 0.23, "slope_cm-1_per_GPa": 0.4, "kinetic_energy_and_motion": "O 100%; bends SiO₄ groups"}, {"frequency_cm-1": 418, "symmetry": "Eu", "allowed_in": "infrared", "gruneisen_parameter": -0.12, "slope_cm-1_per_GPa": -0.2, "kinetic_energy_and_motion": "O 75%, Si 25%; bends SiO₄ groups"}, {"frequency_cm-1": 421, "symmetry": "B1g", "allowed_in": "Raman", "gruneisen_parameter": 0.94, "slope_cm-1_per_GPa": 1.9, "kinetic_energy_and_motion": "O 68%, Si 26%; shifts SiO₄ groups"}, {"frequency_cm-1": 496, "symmetry": "A1g", "allowed_in": "Raman", "gruneisen_parameter": 0.33, "slope_cm-1_per_GPa": 0.8, "kinetic_energy_and_motion": "O 100%; bends SiO₄ groups"}, {"frequency_cm-1": 537, "symmetry": "Eg", "allowed_in": "Raman", "gruneisen_parameter": 0.24, "slope_cm-1_per_GPa": 0.6, "kinetic_energy_and_motion": "O 70%, Si 26%; bends SiO₄ groups"}, {"frequency_cm-1": 587, "symmetry": "B2u", "allowed_in": "neither Raman nor infrared", "gruneisen_parameter": 0.69, "slope_cm-1_per_GPa": 1.9, "kinetic_energy_and_motion": "O 100%; bends SiO₄ groups"}, {"frequency_cm-1": 600, "symmetry": "A2u", "allowed_in": "infrared", "gruneisen_parameter": 0.78, "slope_cm-1_per_GPa": 2.2, "kinetic_energy_and_motion": "O 52%, Si 42%; bends SiO₄ groups"}, {"frequency_cm-1": 632, "symmetry": "B1g", "allowed_in": "Raman", "gruneisen_parameter": 0.7, "slope_cm-1_per_GPa": 2.1, "kinetic_energy_and_motion": "O 64%, Si 35%; bends SiO₄ groups"}, {"frequency_cm-1": 887, "symmetry": "Eu", "allowed_in": "infrared", "gruneisen_parameter": 1.21, "slope_cm-1_per_GPa": 5.1, "kinetic_energy_and_motion": "O 64%, Si 36%; stretches Si–O antisymmetrically"}, {"frequency_cm-1": 937, "symmetry": "B2u", "allowed_in": "neither Raman nor infrared", "gruneisen_parameter": 1.16, "slope_cm-1_per_GPa": 5.1, "kinetic_energy_and_motion": "O 100%; stretches Si–O symmetrically"}, {"frequency_cm-1": 942, "symmetry": "Eg", "allowed_in": "Raman", "gruneisen_parameter": 1.12, "slope_cm-1_per_GPa": 5.0, "kinetic_energy_and_motion": "O 68%, Si 32%; stretches Si–O antisymmetrically"}, {"frequency_cm-1": 983, "symmetry": "A1g", "allowed_in": "Raman", "gruneisen_parameter": 1.08, "slope_cm-1_per_GPa": 5.1, "kinetic_energy_and_motion": "O 100%; stretches Si–O symmetrically"}, {"frequency_cm-1": 1030, "symmetry": "A2u", "allowed_in": "infrared", "gruneisen_parameter": 1.12, "slope_cm-1_per_GPa": 5.5, "kinetic_energy_and_motion": "O 60%, Si 40%; stretches Si–O antisymmetrically"}, {"frequency_cm-1": 1064, "symmetry": "B1g", "allowed_in": "Raman", "gruneisen_parameter": 1.09, "slope_cm-1_per_GPa": 5.5, "kinetic_energy_and_motion": "O 66%, Si 34%; stretches Si–O antisymmetrically"}], "bulk_modulus_GPa": 211, "percent_change_of_axes_for_1_percent_of_volume": {"a": 0.42, "c": 0.16}}, "ground_state": {"method": "r²SCAN", "program": "dft", "energy_above_hull_meV_per_atom": 101, "magnetic_order": "antiferromagnetic"}, "notes_on_the_results": {"notes": ["A separate calculation of its harmonic spectrum, by frozen waves, found no imaginary mode at its own wavevectors.", "The remaining notes are on the crystal's structure and ground state.", "Without a U, the gap in r²SCAN of a compound with moments on an open d shell can be several times too narrow."]}, "run_times": {"this_property": ["r²SCAN relaxation in a fixed cell, 5 runs (12 atoms, 7×7×7 k-mesh, spin-polarised): from 12 s (2 steps) to 16 s (3 steps) on 16 vCPUs (AMD EPYC), summing to 70 s.", "r²SCAN finite-difference Γ-point phonons with their ground state, 3 runs (12 atoms, 192 k-points, spin-polarised): 1.9 to 4.2 min each on 16 vCPUs (Intel Xeon), summing to 8.8 min.", "Together these used 2.7 vCPU-hours."]}}